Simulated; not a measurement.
{"formula": "SbTeI", "space_group": "C2/m", "property": "band gap under pressure", "method": {"name": "r²SCAN+rVV10, from cells of slightly less and more volume with the shape and atoms relaxed, at 0 K", "program": "dft", "known_error": "In our tests of r²SCAN on nine mostly stiff crystals without moments, the gap's dE/d ln V was on average 1.0 eV from the measured one and its dE/dP 7 meV per GPa, though a soft crystal's error per GPa can be many times that."}, "notes": ["Its molecules, chains or layers are only weakly bound to one another, so the modulus, and any slope per GPa, is rough.", "The slopes leave out spin–orbit coupling, which can change them.", "The remaining notes are on the crystal's structure and ground state.", "With spin–orbit coupling a gap in r²SCAN+rVV10 is usually too narrow, so it needn't be nearer the real one than the gap without."], "caution": "The crystal's structure or ground state is in some doubt; see the notes after the results.", "structure": {"cell": {"a": 13.865, "b": 4.251, "c": 9.355, "beta": 129.02}, "sites": [["Sb", "4i", 0.1322, 0, 0.2554], ["Te", "4i", 0.1761, 0, 0.5955], ["I", "4i", 0.4193, 0, 0.1359]], "relaxed_in": "r²SCAN+rVV10", "starting_structure": "a measured one from the Crystallography Open Database"}, "values": {"gap_slope_with_pressure_meV_per_GPa": -69.6, "gap_slope_with_log_volume_eV": 1.36, "least_direct_gap_slope_with_log_volume_eV": 2.07, "hydrostatic_bulk_modulus_GPa": 19.5}, "ground_state": {"method": "r²SCAN+rVV10", "program": "dft", "energy_above_hull_meV_per_atom": 0, "band_gap_eV": 0.92, "band_gap_with_spin_orbit_eV": 0.8, "magnetic_order": "none"}, "notes_on_the_results": {"notes": ["With 2% less and more volume (steps of 0.02 in ln V), and the shape and atoms relaxed, the pressure changes by +0.42 and −0.36 GPa, which is a bulk modulus of 19.5 GPa. Each 1% of volume changes a by 0.53%, b by 0.19% and c by 0.46%, and the angles too.", "The r²SCAN+rVV10 gap changes by −27 meV when squeezed and by +27 meV when stretched, so dE/d ln V is 1.36 eV and dE/dP is −69.6 meV per GPa.", "The least direct gap changes by −43 meV when squeezed and by +40 meV when stretched, so its dE/d ln V is 2.07 eV and its dE/dP is −105.9 meV per GPa.", "The remaining notes are on the crystal's structure and ground state.", "At its size, the gap in r²SCAN+rVV10 is typically 20 to 40% too narrow, by our tests, and can be under half the real one."]}, "run_times": {"this_property": ["r²SCAN+rVV10 relaxation in a fixed cell, 9 runs (6 atoms, 200 k-points): from 8 s (1 step) to 21 s (5 steps) on 16 vCPUs (AMD EPYC), summing to 2.0 min.", "r²SCAN+rVV10 single point with band energies, 3 runs (6 atoms): from 15 s (48 k-points, bands at 64 k-points) to 17 s (120 k-points, bands at 64 k-points) on 4 vCPUs (AMD EPYC), summing to 48 s.", "Together these used 35 vCPU-minutes."]}}